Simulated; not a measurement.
{"formula": "Ni2PtZn4", "space_group": "I4/mmm", "property": "optical response and colour of a metal", "method": {"name": "r²SCAN", "program": "dft", "known_error": "In our tests on 21 metals, its reflectance near 633 nm missed the measured one by 4 percentage points in the median, but by 19 to 28 in copper, TiN and AuAl₂, and in an earlier test by 38 in VN."}, "notes": ["The spectrum is that of independent particles, without local fields or spin–orbit coupling. The free electrons' damping isn't calculated, but taken as 0.1 eV. The transitions between bands are smeared by 0.1 eV, and their lifetimes, which would smooth peaks and dips, are left out.", "A reflectance is a flat surface's at normal incidence, and the colour is that of its mirror reflection in daylight. They and ε are means over polarisations. The film is free-standing and has that mean ε, and the sunlight is AM1.5G. The sphere is far smaller than the wavelength, and a value for a range is a mean over photon energy.", "The lowest plasmon is taken as the first energy at which ε₁ rises through zero with an ε₂ under 2, or under 5 if that zero is sharp. The strongest peak of energy loss can lie far higher. Over 8 eV ε₁ often grazes zero, so the plasmon can be many eV wide, and another zero could have counted. Its energy hasn't been tested against measurement."], "structure": {"cell": {"a": 5.534, "c": 6.373}, "sites": [["Ni", "4c", 0, 0.5, 0], ["Pt", "2a", 0, 0, 0], ["Zn", "8f", 0.25, 0.25, 0.25]], "relaxed_in": "r²SCAN", "starting_structure": "a calculated one from the Alexandria database"}, "values": {"unscreened_plasma_energy_of_free_electrons_eV": 4.69, "least_unscreened_plasma_energy_over_polarisations_eV": 3.9, "polarisation_of_plasmon_and_onset": "along c", "lowest_plasmon_eV": 12.73, "interband_onset_eV": null, "reflectance_percent": {"450 nm": 47, "550 nm": 61, "633 nm": 69, "650 nm": 70}, "permittivity_at_633_nm": {"ε1": -12, "ε2": 14}, "interband_ε2": {"0.5 eV": 51, "0.75 eV": 32, "1 eV": 38, "1.25 eV": 31, "1.5 eV": 30, "2 eV": 13, "3 eV": 7.5, "5 eV": 7.5}, "plasmonic_quality_−ε1/ε2_at_633_nm": 0.89, "colour_CIELAB": {"L*": 83, "a*": 1, "b*": 14, "C*": 14}, "sunlight_absorbed_by_an_opaque_piece_percent": 35, "daylight_through_a_10_nm_film_percent": 35, "width_of_hyperbolic_range_eV": 0.0, "absorption_of_a_small_sphere_in_water_um2_per_um3": {"400 to 700 nm": 25, "700 to 1350 nm": 4.0}, "mean_interband_ε2_from_800_to_2500_nm": 34}, "ground_state": {"method": "r²SCAN", "program": "dft", "energy_above_hull_meV_per_atom": 73, "magnetic_order": "none"}, "notes_on_the_results": {"notes": ["The free electrons' plasma energy is 4.69 eV (3.9 across c and 6.0 along c). The plasmon is given for light polarised along c, where the crystal conducts best. That polarisation's ε₁ first rises through zero at 4.10 eV, but with an ε₂ of 5.3 that is too damped to count as a plasmon. The lowest zero that is sharp, or has little loss, is the plasmon at 12.73 eV.", "Up to 8 eV, the mean ε₂ of the transitions between bands has a local peak of 9.2 at 3.8 eV. For light polarised along c, the ε₂ of the transitions between bands is already over 1 at 0.3 eV, the lowest energy that is looked at, so no onset is given. A clear window, in which it stays under 1 just above the plasmon, is looked for only where the plasmon lies under 5 eV.", "At 633 nm, depending on the polarisation, it reflects 67% across c and 75% along c, a contrast of 8 points.", "The absorption of a small sphere of it in water has no strong, clear peak between 0.5 and 5 eV, but rises to 60 μm² per μm³ by 5 eV. The sphere's plasmon needs ε₁ near −3.5 and a small ε₂.", "From 2.92 eV to 4.10 eV, ε₁ is negative for one polarisation and positive for another, and that is the widest of several such stretches. But to count as hyperbolic it has to be larger in size than ε₂ in both, and no such range is 0.05 eV wide. Within that stretch it comes nearest at 3.56 eV, where ε is 2.8 + 8.0i across c and −2.0 + 5.6i along c."]}, "run_times": {"this_property": ["r²SCAN single point with independent-particle optics (7 atoms, 9×9×9 k-mesh, 99 bands, k·p interpolation between the k-points): 43 s on 4 vCPUs (AMD EPYC)."]}}